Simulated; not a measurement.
{"formula": "Ir2AuB2", "space_group": "I4/mmm", "property": "plasma frequency and Fermi velocity", "method": {"name": "r²SCAN", "program": "The DFT code and BoltzTraP2 26.3.1", "known_error": "In our tests on 28 metals, its plasma frequencies missed the measured ones by 13% in the median and were mostly too high, most of all in the magnets Fe and FeSn, at 1.7 and 2.6 times the measured."}, "notes": ["BoltzTraP2 interpolated the bands from 741 irreducible k-points. The sums over the Fermi surface are at 300 K, without spin–orbit coupling. The plasma frequency is Drude's, unscreened. All electrons are taken to have one mean free path λ, which isn't calculated. Correlations that make electrons heavier are left out."], "structure": {"cell": {"a": 2.926, "c": 14.202}, "sites": [["Ir", "4e", 0, 0, 0.3573], ["Au", "2a", 0, 0, 0], ["B", "4d", 0, 0.5, 0.25]], "relaxed_in": "r²SCAN", "starting_structure": "a calculated one from the Alexandria database"}, "values": {"plasma_frequency_eV": 4.93, "rms_fermi_velocity_1e5_m_per_s": 6.68, "resistivity_times_mean_free_path_1e-16_ohm_m2": 14.4, "lowest_plasma_frequency_eV": 1.4, "highest_plasma_frequency_eV": 5.96, "resistivity_times_mean_free_path_along_best_axis_1e-16_ohm_m2": 9.88, "resistivity_times_mean_free_path_along_worst_axis_1e-16_ohm_m2": 156}, "ground_state": {"method": "r²SCAN", "program": "dft", "energy_above_hull_meV_per_atom": 49, "magnetic_order": "none"}, "notes_on_the_results": {"notes": ["The plasma frequency is 5.96 eV in the ab plane and 1.40 along c, with a root mean square of 4.93. On their own k-mesh, these sums have 0.25 states per eV and atom at the Fermi level.", "The resistivity times λ is 9.88 × 10⁻¹⁶ Ω m² in the ab plane and 156 along c, with a harmonic mean of 14.4."]}, "run_times": {"this_property": ["r²SCAN single point with band energies, 4 runs (5 atoms, 800 k-points): from 8 s (bands at 119 k-points) to 17 s (bands at 320 k-points) on 4 vCPUs (AMD EPYC), summing to 45 s.", "r²SCAN single point with band energies (5 atoms, 800 k-points, bands at 741 k-points): 7 s on 16 vCPUs (AMD EPYC).", "BoltzTraP2, band interpolation and Boltzmann transport, 3 runs (5 atoms): from 12 s (6 bands, 119 irreducible k-points) to 19 s (6 bands, 741 irreducible k-points) on 4 vCPUs (AMD EPYC), summing to 43 s.", "Together these used 7.7 vCPU-minutes."]}}